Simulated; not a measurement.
{"fragment": "Si3H8", "formula": "Si3H8", "covered_by": "CH2CHCH2*, 7 in the cell, or 4.4 a nm²", "face": "MnP-type RhSi(011)", "about": "Part of a network of reactions for the thermal atomic layer deposition of RhSi on itself. The slab was cut from the crystal at rev-vdW-DF2's lattice (a = 5.570, b = 3.107, c = 6.393 Å), and is 7.0 Å thick, with its lowest 50% of atoms held and Si outermost. In rev-vdW-DF2 it had the lowest surface energy of 38 endings of 9 low-index faces that aren't polar, each in its smallest cell, at chemical potentials midway between those of the film's equilibria with its two neighbouring solids. In rev-vdW-DF2's tests of this slab with Cl, CO and an adatom, a finer k-mesh than the energies' moved an energy of adsorption by up to 0.02 eV (1.2%), and more held layers by 0.05 eV (3.8%), where the percentages are of those energies' mean size. The film is taken to be this form of the crystal, though it may grow in another, or be amorphous.", "method": "Plane-wave PAW DFT in our DFT code. rev-vdW-DF2 made the structures and vibrations, from starts that learned potentials proposed, and r²SCAN+rVV10, optB88-vdW and RPBE are single points on those structures. optB88-vdW is close kin to rev-vdW-DF2, so their agreement shows little. RPBE has no dispersion, so it binds large fragments too weakly, to the slab and to each other. A star marks what is adsorbed. Energies are electronic, with no zero-point energy unless they say so. PET-MAD ran with D3 dispersion. The slab is Rh48Si48, with its lowest 48 atoms held, in a cell of 1.58 nm² by 27.5 Å, with a dipole correction. Its k-mesh is 2×2 shifted for structures and 2×2 shifted for energies, which are extrapolated from a Gaussian smearing of 0.2 eV. Each energy had a search for lower electronic states. rev-vdW-DF2's also tested for a magnet, and the other methods have spin only where it found one. In a bond or a structure the slab's atoms are marked (s) and the layer's (l), and z is from the slab's highest atom under the layer alone. Atoms count as bonded within 1.22 times the sum of their covalent radii plus 0.1 Å, and hollows of different stacking aren't told apart. Wavenumbers are with the slab held still, so by the reduced mass the stretch of a bond to one of its atoms is too low, by up to about half where that atom is much the lighter. The layer is held still too, so the stretch of a heavy atom's bond to one of its light atoms can be several times too low. The layer's copies are spectators, and whatever the equation names is added to them. Every structure has that same count, which stay whole on the slab but are arranged anew, and its energy is taken against the layer alone, as its own search arranged it, which needn't be the lowest way. What is added can squeeze the spectators into the rest of a small cell, which can cost more than on a wide face at this coverage. Only a metal atom that is added, bare or in a complex, may bond to spectators, and not if one of its ligands is their like. Any other bond to one counts as another species, and so as another step. Whether such a layer would form, or last at a process's temperature, isn't tested here.", "the_layer_alone_in_rev-vdW-DF2": {"copies_by_their_bonds": {"C to 1 Si": 4, "C to 1 Rh (×2); C to 1 Si": 2, "C to 1 Rh; C to 1 Si (×2)": 1}}, "known_errors": ["Against 9 binding energies of H, O and small molecules on Ru, Rh and Ir, derived from measurements, the mean absolute error was 0.33 eV (29% of the mean size) in rev-vdW-DF2, 0.49 (43%) in r²SCAN+rVV10, 0.33 (29%) in optB88-vdW and 0.29 (25%) in RPBE. In rev-vdW-DF2, all of them were too strong. RPBE's error is mostly that of NH₃ and two alkanes, which it binds too weakly or not at all. In rev-vdW-DF2, 7 differences between them of over 0.2 eV (0.61 on average) were 25% off, and 100% had the right sign. So rev-vdW-DF2 missed our pass mark (0.2 eV and 25%, with differences under 50% off and 85% right in sign). Trends between faces are barely tested. No measured case had a halogen, a precursor or a large ligand, or was on Mo or a compound.", "That check is of clean faces. Among spectators only two values were checked, water's binding among O on Ru and CO's barrier to burning among O on Rh (with 0.44 of a layer, against the measured 0.5), and the mean absolute error was 0.18 eV (20% of the mean size) in rev-vdW-DF2, 0.33 (37%) in r²SCAN+rVV10, 0.18 (21%) in optB88-vdW and 0.27 (30%) in RPBE. These are too few for a pass.", "A lower arrangement may exist. A fragment that is no step's reactant has seldom had such a start.", "Of 161 random states and tops on covered faces, a search twice as long from another seed found one lower by over 0.1 eV for 29 (18%), by 1.12 eV at most, and only a higher one for 25. It found one for 1 of the 2 that had none.", "In 14 random cases with no spin in the narrower cells, VASP's r²SCAN+rVV10 gave the saddles' heights over their two ends within 0.008 eV of this program's on average (1.0% of their mean size), and 0.04 eV at worst."], "search": "The learned potential PET-MAD relaxed 56 starts, and then 32 changes to the lowest. The starts brought the free molecule down onto the layer or into a hole in it, or took its poses from the clean face, so a lower form may lie behind a barrier. Another learned potential relaxed the lowest again. DFT relaxed 5 of the proposed structures.", "reaction": "Si3H8(g) → Si3H8*", "its_energy_eV": {"covered": {"rev-vdW-DF2": -0.44, "r²SCAN+rVV10": -0.48, "optB88-vdW": -0.61, "RPBE": 0.49, "range": "1.10 eV, 218% of their mean size (0.17 eV without RPBE)", "signs": "differ, but only by RPBE's"}, "clean": {"rev-vdW-DF2": -1.11, "r²SCAN+rVV10": -1.34, "optB88-vdW": -0.88, "RPBE": 0.18}}, "rise_from_the_clean_face_eV": {"rev-vdW-DF2": 0.67, "r²SCAN+rVV10": 0.86, "optB88-vdW": 0.27, "RPBE": 0.32, "range": "0.59 eV, 111% of their mean size (0.59 eV without RPBE)", "signs": "agree"}, "in_rev-vdW-DF2": {"bonded": "it lies clear of the slab", "bonded_on_the_clean_face": "Si to 1 Rh and 1 Si; H to 1 Rh (×2); H to 1 Si (×2); Si to 1 Rh", "bonds_to_the_slab_Å": "none, and the nearest contact is 4.16 Å", "own_bonds_Å": {"Si1–H2": 1.5, "Si1–H3": 1.49, "Si1–H4": 1.49, "Si1–Si5": 2.35, "Si5–H6": 1.5, "Si5–H7": 1.5, "Si5–Si8": 2.35, "Si8–H9": 1.5, "Si8–H10": 1.49, "Si8–H11": 1.49}, "bader_charge_e": 0.01, "bader_charges_e": {"Si1": 1.93, "Si5": 1.27, "Si8": 1.95}, "work_function_eV": {"the_layer_alone": 4.34, "with_it": 4.27}, "wavenumbers_cm-1": "31 39 46 54 62 85 103 132 174 319 375 413 424 448 546 571 679 686 842 856 897 910 915 917 924 2130 2140 2141 2145 2156 2156 2158 2163", "to_the_nearest_spectators_Å": ["H9–H(l) 2.28", "H7–H(l) 2.43", "H3–H(l) 2.45"], "structure_Å": "Si1 0.00 0.00 5.52; H2 0.74 1.28 5.30; H3 0.55 -1.03 4.59; H4 0.25 -0.46 6.92; Si5 -2.31 0.26 5.18; H6 -2.92 0.88 6.40; H7 -2.55 1.19 4.03; Si8 -3.30 -1.83 4.75; H9 -2.84 -2.31 3.41; H10 -2.87 -2.82 5.78; H11 -4.79 -1.75 4.74; H(l) -3.13 -4.05 1.98; H(l) -4.56 2.19 3.09; H(l) 2.13 -2.03 3.01"}, "notes": ["Si3H8* is bound differently on the clean face (Si to 1 Rh and 1 Si; H to 1 Rh (×2); H to 1 Si (×2); Si to 1 Rh), so the two faces' values are of unlike states."], "doubts": ["Some of these results are doubtful; see the notes after them."], "notes_on_the_results": {"doubts": ["In rev-vdW-DF2 3 of 5 starts of Si3H8* on the clean face didn't stay as they were. The lowest of those became SiH3SiHSiH3* + H*, 0.37 eV below the given state, which may be short-lived.", "On PET-MAD 14 of 48 starts of Si3H8* on the clean face broke up, so it may split as it lands. Its state is only the lowest that stayed whole."]}, "run_times": ["a search for a fragment's layers with the learned potential PET-MAD (208 atoms): 9,397 s on 16 vCPUs (AMD EPYC).", "anneals by molecular dynamics, and relaxations with a learned potential, and not DFT (152 atoms): 125 s on one shared H100.", "relaxations with a learned potential, and not DFT, 2 runs (152 to 163 atoms): 3 s each on one shared H100.", "rev-vdW-DF2 relaxation of a slab in our DFT code, 9 runs (152 to 163 atoms): 181 to 732 s each on 16 vCPUs (AMD EPYC, Intel Xeon).", "rev-vdW-DF2 single point on a slab in our DFT code, with a search for lower electronic states, 4 runs (152 to 163 atoms): 73 to 388 s each on 16 vCPUs (AMD EPYC, Intel Xeon).", "a search for a fragment's poses with the learned potential PET-MAD (107 atoms): 366 s on 16 vCPUs (AMD EPYC).", "a search for a fragment's poses among spectators with the learned potential PET-MAD (163 atoms): 681 s on 16 vCPUs (Intel Xeon).", "r²SCAN+rVV10 single point on a slab in our DFT code, with a search for lower electronic states, 2 runs (152 to 163 atoms): 179 to 852 s each on 16 vCPUs (AMD EPYC, Intel Xeon).", "optB88-vdW single point on a slab in our DFT code, with a search for lower electronic states, 2 runs (152 to 163 atoms): 48 to 51 s each on 16 vCPUs (AMD EPYC).", "RPBE single point on a slab in our DFT code, with a search for lower electronic states, 2 runs (152 to 163 atoms): 46 to 149 s each on 16 vCPUs (AMD EPYC, Intel Xeon).", "rev-vdW-DF2 force constants of an adsorbate by finite differences in our DFT code, 2 runs (163 atoms): 688 to 1,450 s each on 16 vCPUs (AMD EPYC, Intel Xeon)."]}